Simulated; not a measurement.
{"film": "amorphous In–Zn oxide (In:Zn = 1:5)", "defect": "one added Cl", "series": "Added Cl atoms in amorphous In–Zn oxide (In:Zn = 1:5), from site to site", "method": "Plane-wave PAW DFT in our DFT code, at the one k-point (¼, ¼, ¼) and at the film's own fixed lattice. r²SCAN found the structures, with the middle of a smooth cutoff at 330 eV in the searches and then at 540 eV. HSE06, DD-PBE0 and HISS are single points at those structures, at 510 eV. DD-PBE0 has 1/ε∞ = 0.253 of exact exchange, by the film's calculated ε∞, and HISS is a double range-separated hybrid. An even number of electrons was relaxed without spin, and then tested for a lower magnetic state in r²SCAN, but not in the hybrids. \"HSE06, relaxed\" is no single point, but has each structure converged again in HSE06. At each charge DFT relaxed starting structures about the site. Where a first round of those gave a form of the wanted sort, with an even number of electrons, a learned potential proposed more. The lowest form of that sort was taken, which needn't be the lowest in the cell. Where hops were searched, it then settled, step by step, into any lower minimum that it reaches with its charge kept, either over less than 0.2 eV or, if that minimum is no hop away, by a way no higher than its lowest hop. The film wasn't annealed about it. Only the ion Cl⁻ was searched, between the film's atoms or in the place of an O that it pushes out. The first starts lay within about 3.5 Å of the chosen O, and were followed wherever they relaxed to. A formation energy has the Fermi level at the same method's conduction edge, counts Cl from ½Cl₂ at rest, and has Kumagai and Oba's correction for a charge's images. The edges are from a 2×2×2 mesh through Γ. Electrons that spread over more than a quarter of the atoms are the band's, and give no value. Atoms' charges and spins, lengths and harmonic wavenumbers are r²SCAN's, the last with all but the defect's own atoms held. A free energy adds the ideal gases, those atoms' modes and an O₂'s spin states, less the chosen O's three modes for each O of the film that those atoms include or replace, and no other change in the film's vibrations or edges. To see whether the glass itself had relaxed, each of r²SCAN's forms was undone and relaxed, which can miss a gain. A form one hop away wasn't, and may include one. It's the end of a hop that was recorded, and others may end lower. In, Ga and Zn count as bonded to O, F or N within 2.65, 2.35 and 2.5 Å, and to Cl within 0.35 more. Two anions are bonded within 2.1 Å, or 2.3 with Cl. A metal's count of O leaves out an added O₂. Its bond to O is broken or made if it passes that length by 0.15 Å on both sides. Coordinates are in Å from the middle of the defect's anions, or from the O that has most of a lone hole, as are a form's distances to the chosen site and to other forms. The film's change leaves out any atom that is added or taken out, with its bonds.", "film's_making": "The film is modelled by 6 cubic, periodic and stoichiometric cells of 150 atoms, with no surface and no hydrogen of their own. A learned potential cooled each from a melt, at 30 K/ps from 1,900 to 700 K, at no pressure. Most compositions were cooled more slowly, but those like this one then tend to crystallise. 2 more of this film's cells were dropped for beginning to crystallise. r²SCAN relaxed the cells to zero pressure, though a cube keeps a shear stress of about 1 GPa, and aged them: it put a vacancy (neutral, and +2) or a proton at each O, or a hydride beside each metal atom, relaxed, undid that and relaxed again, and kept any form that was over 0.04 eV lower with no O–O or metal–metal bond. A wider search can still find lower ones. A sputtered or ALD film isn't made so, and its structure may differ.", "known_errors": "At 30 sites of ten such defects in three compositions, r²SCAN's search was repeated with up to twice the starts and other random shakes. Of their 55 forms, 51 kept their energy within 0.05 eV. The other four differed by 0.3 to 0.5 eV (20 to 35% of r²SCAN's mean gap), two each way, so a search can miss a lower form. In cells four times as large, relaxed again in r²SCAN at the lower cutoff and with no new search, 55 formation energies moved by 0.13 eV, and 39 levels by 0.12 (root mean squares; both about 9% of that gap). Those of charged added O, of two holes and of two trapped electrons moved by up to 0.5. At the same structures, 16 r²SCAN levels differed in VASP by 0.04 eV, and 47 formation energies by 0.08 (root mean squares; 3 and 6% of that gap).", "lab_check": "No energy or level of this defect in an amorphous film was compared with a measurement, so those and their trends with composition are unchecked. In crystals, the enthalpies of making ZnCl₂, GaCl₃ and InCl₃ from their metals' oxides and Cl₂, with O₂ given off, were compared with measured ones, at 298 K and with r²SCAN's harmonic modes. HSE06's were 0.06 eV off for each Cl (a root mean square; 25% of these small enthalpies), within our bar of 0.2 eV, r²SCAN's 28%, DD-PBE0's 24% and HISS's 9%. HSE06's changes between metals were off by 12% of the measured changes, within our bar of 50%. None has dispersion, which would lower these open crystals, so errors may cancel there. HSE06's gap of amorphous InGaZnO₄ is 21% under measured ones, and DD-PBE0's and HISS's are 8 to 9% over.", "cell": {"atoms": "In12 Zn60 O78", "side_Å": 12.31, "film's_density_g/cm³": 5.92}, "site": "cell 1, site 141, an O that was chosen at random, apart from its cell's others", "cell's_gap_eV": {"r²SCAN": 0.92, "HSE06": 2.04, "DD-PBE0": 2.76, "HISS": 2.92, "HSE06, relaxed": 2.07}, "calculated_static_permittivity_in_the_correction": 12.1, "charges": [{"charge": "−1", "starting_structures": "45", "it_is": "a chloride ion", "its_anions": [{"atom": "Cl", "its_metals_(and_how_many_O_each_has)": "Zn at 2.29 Å (3 O), In at 2.73 Å (5 O)", "Bader_charge_e": -0.67}], "from_the_chosen_site_Å": 3.43, "film's_change": {"furthest_move": "O by 1.86 Å", "move_over_0.5_Å": "5 O and 1 Zn", "bonds_broken": "3 Zn–O", "bonds_made": "1 In–O and 4 Zn–O"}, "atoms_within_3.5_Å_xyz": "Cl 0.00 0.00 0.00; Zn -0.85 -1.52 1.49; In -1.21 2.43 0.23; O -1.71 -1.16 -2.03; O -0.15 2.16 2.17; O 2.68 0.82 1.24; Zn 0.08 -1.72 -2.56; Zn 3.07 -0.29 -0.32; Zn 1.42 1.02 2.66; O 0.56 3.20 -0.64; O 0.58 -2.76 1.87; O 2.78 1.32 -1.48; O -1.95 -2.78 0.48; O -2.68 1.85 -1.28", "its_own_atoms'_wavenumbers_cm⁻¹": [238, 182, 143], "formation_energy_eV": {"r²SCAN": -1.39, "HSE06": -1.28, "DD-PBE0": -1.62, "HISS": -1.93, "HSE06, relaxed": -1.3}, "of_which_the_images'_correction_in_r²SCAN_eV": 0.13, "to_add_for_a_free_energy_eV": {"against": "1 bar of Cl₂"}}], "notes": ["At charge −1, the film doesn't go back once the defect is undone, but in r²SCAN stays 0.36 eV over where it began."], "note_on_the_runs": "A run of rough relaxations has up to four, with the time of all and the steps of the longest.", "run_times": ["rough r²SCAN relaxations of a search, in our DFT code, 14 runs (150 to 151 atoms): 60 to 1,420 s each on 4 vCPUs (AMD EPYC, Intel Xeon).", "relaxations with a learned potential, and not DFT (151 atoms): 6 s on one shared H100.", "r²SCAN relaxation and single point, in our DFT code, 2 runs (150 to 151 atoms): 158 to 254 s each on 8 vCPUs (AMD EPYC).", "single points in HSE06, DD-PBE0, HISS, with the search for lower states, in our DFT code (151 atoms): 38 s on one H100.", "HSE06 relaxation and single point, in our DFT code (151 atoms): 24 s on one H100.", "r²SCAN force constants by finite differences, in our DFT code, 2 runs (150 to 151 atoms): 131 to 321 s each on 8 vCPUs (AMD EPYC, Intel Xeon).", "the molecule Cl₂ in each method, with its modes, in our DFT code (2 atoms): 140 s on 8 vCPUs (AMD EPYC).", "rough r²SCAN relaxations of a search, in our DFT code (150 atoms): 7 s on one H200.", "r²SCAN relaxation and single point, in our DFT code (150 atoms): 10 s on one H200.", "single points in HSE06, DD-PBE0, HISS, with the search for lower states, in our DFT code (150 atoms): 33 s on one H200.", "HSE06 relaxation and single point, in our DFT code (150 atoms): 16 s on one H200.", "single points in r²SCAN, HSE06, DD-PBE0, HISS, with the search for lower states, in our DFT code (150 atoms): 91 s on one H200.", "single points in HSE06, with the search for lower states, in our DFT code (150 atoms): 30 s on one H200."]}